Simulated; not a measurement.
{"formula": "PaPt2Al", "space_group": "P6_3/mmc", "property": "orbital make-up of the electronic states", "method": {"name": "r²SCAN, with Löwdin's projections of the states", "program": "our DFT code", "known_error": "In our tests on 61 crystals, our DFT code and VASP agreed within 0.05 eV on a centre and 1 point on a share nine times in ten, but another choice of orbitals often changes a share by 10 to 60% of itself, and typically moves a centre by 0.1 eV, or by 0.3 for an early metal's d and 0.7 for a metal's p."}, "notes": ["Our DFT code projects the states on free atoms' orbitals, made orthogonal by Löwdin's method, and our own script averages over energy, so counts and shares are approximate.", "A shell's centre is the mean energy of the middle 80% of its filled states, over all its element's atoms, and its marks are the means around their 10% and 90% points. Its count includes its share of the bonds, so a formally empty shell has one too.", "Energies are from the Fermi level, and states are counted down to −12 eV, or −17 for Pa 6d and Al 3p. A shell may have gaps between its marks, so its centre is a mean and needn't be a level. Weight in a distant band can pull a mark far out, and the centre too.", "In reality the 5f states of Pa are much changed by spin–orbit coupling and by correlation, which are left out, so their figures are only a rough guide.", "Densities of states are of both spins, and are converged to about 5%, except beside narrow peaks and in dips. Those at the Fermi level are averaged over about 0.1 eV, so beside a steep edge they take in its tail.", "The rest of the states lies in shells that aren't named, such as most elements' outer s, or in no orbital, as between the atoms. Most metals' empty p shells aren't projected on, so their neighbours' counts and shares take in part of that weight.", "The d shell of Pa is wide enough to take in part of the neighbours' states, so its weight in the filled states and at the Fermi level can be too high.", "These states are calculated without spin–orbit coupling, which would split Pt 5d.", "The remaining notes are on the crystal's structure and ground state.", "Few compounds of Pa have been made, so a missing competing phase is likelier than usual.", "DFT can miss strong correlation in the 5f bands of protactinium, so the real states at the Fermi level may be quite different."], "values": {"filled_shells": {"Pa 6d": {"electrons_per_atom": 3.2, "centre_eV": -3.38, "lower_mark_eV": -6.8, "upper_mark_eV": -0.5}, "Pa 5f": {"electrons_per_atom": 1.6, "centre_eV": -1.73, "lower_mark_eV": -4.9, "upper_mark_eV": -0.1}, "Pt 5d": {"electrons_per_atom": 8.8, "centre_eV": -4.19, "lower_mark_eV": -5.9, "upper_mark_eV": -2.5}, "Al 3p": {"electrons_per_atom": 2.1, "centre_eV": -3.55, "lower_mark_eV": -6.6, "upper_mark_eV": -0.4}}, "states_at_the_fermi_level_per_eV_per_atom": 0.67, "mean_states_per_eV_per_atom_in_ranges_from_the_fermi_level": {"−1.5 to 0 eV": 0.54, "−0.3 to 0 eV": 0.65, "0 to 0.3 eV": 0.74, "0 to 1.5 eV": 2.35}, "shares_at_the_fermi_level_percent": {"Pa 5f": 53, "Pa 6d": 17, "Al 3p": 12, "Pt 5d": 9, "the rest": 9}, "states_at_the_fermi_level_per_eV_per_atom_of_its_element": {"Pa 6d": 0.47, "Pa 5f": 1.43, "Pt 5d": 0.12, "Al 3p": 0.31}}, "structure": {"cell": {"a": 4.376, "c": 9.12}, "sites": [["Pa", "2c", "1/3", "2/3", 0.25], ["Pt", "4f", "1/3", "2/3", 0.5837], ["Al", "2a", 0, 0, 0]], "relaxed_in": "r²SCAN", "starting_structure": "a calculated one from the Alexandria database"}, "ground_state": {"method": "r²SCAN", "program": "our DFT code", "energy_above_hull_meV_per_atom": 0, "magnetic_order": "none"}, "notes_on_the_results": {"notes": ["Within 1.5 eV of the Fermi level the density of states, per eV and atom and averaged over about 0.1 eV, is highest (5.56) at +1.05 eV. It stays above half of that from +0.78 to +1.23 eV. Within 1.5 eV of the Fermi level it is lowest (0.39) at −1.05 eV."]}, "run_times": {"this_property": ["Our DFT code, r²SCAN single point with density of states (8 atoms, 324 k-points, 2,312-point k-mesh for the density of states): 81 s on 4 vCPUs (Intel Xeon)."]}}